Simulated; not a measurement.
{"formula": "Mg2VRh5B2", "space_group": "P4/mbm", "property": "relaxed structure and formation energy", "method": {"name": "r²SCAN", "program": "dft", "known_error": "On magnetic metals in our tests, it missed measured formation enthalpies by 0.08 eV per atom and volumes by 2% on average. Its competing phases and elements may have used one too. Put on one zero, their energies agreed within 0.13 meV per atom in nine of ten, but about one magnetic run in fifty ended in another state."}, "notes": ["A learned potential took the relaxation's first steps, and DFT finished it. No distortion of lower symmetry was looked for, except any that an order of spins or orbitals brings, so the crystal may be unstable against one.", "The hull is built from a list of measured and predicted phases of these elements, in the same method. Most of those were relaxed by a learned potential and then loosely by DFT, which in a few left the potential's cell as it was.", "In our tests the cohesive energies of 22 transition metals missed by 0.4 eV per atom on average, and a compound carries its elements' errors in proportion.", "The states at the Fermi level are averaged over about 0.1 eV.", "A label such as Rh1 counts that element's sites, in the structure's order.", "Our list of phases has no other structure of this formula, so none was compared.", "r²SCAN can give a metal moments that are too large, or that the real one lacks, and can choose the wrong order."], "caution": "Some of these results are doubtful; see the notes after them.", "values": {"formation_energy_eV_per_atom": -0.587, "energy_above_hull_meV_per_atom": 4, "cohesive_energy_eV_per_atom": 5.35, "band_gap_eV": 0.0, "states_at_fermi_level_per_eV_per_atom": 0.27, "unenhanced_sommerfeld_coefficient_mJ_per_K2_per_mol_of_atoms": 0.65, "density_g_per_cm3": 8.31, "volume_Å3_per_atom": 12.7, "magnetic_order": "antiferromagnetic", "kind_of_order_is_decided_in_this_method": false, "net_moment_μB_per_formula_unit": 0.0, "dimensions_of_bonding": 3, "is_polar": false, "nearest_neighbours_Å": {"Rh–B": 2.15, "V–Rh": 2.57, "Mg–B": 2.64}, "neighbours": {"Mg": "3 B (1 at 2.64 and 2 at 2.86 Å), 10 Rh (2 at 2.75, 4 at 2.80 and 4 at 2.92 Å) and 2 Mg at 2.90 Å", "V": "8 Rh at 2.57 Å and 2 V at 2.90 Å", "Rh1": "4 B at 2.19 Å, 4 Mg at 2.75 Å and 6 Rh (4 at 2.75 and 2 at 2.90 Å)", "Rh2": "2 B at 2.15 Å (85° apart), 2 V at 2.57 Å, 6 Rh at 2.75 to 3.00 Å and 4 Mg (2 at 2.80 and 2 at 2.92 Å)", "B": "6 Rh (4 at 2.15 and 2 at 2.19 Å) and 3 Mg (1 at 2.64 and 2 at 2.86 Å)"}, "shortest_distances_of_other_pairs_Å": {"Mg–V": 3.45}, "lowest_mixture_of_other_formulas": [{"formula": "Mg3Rh5B2", "space_group": "P4/mbm", "share_of_atoms": 0.6, "formation_energy_eV_per_atom": -0.598, "structure_is_from": "the Materials Project"}, {"formula": "VRh3", "space_group": "P6_3/mmc", "share_of_atoms": 0.2, "formation_energy_eV_per_atom": -0.424, "structure_is_from": "the Materials Project"}, {"formula": "VB", "space_group": "Cmcm", "share_of_atoms": 0.1, "formation_energy_eV_per_atom": -0.917, "structure_is_from": "the Materials Project"}, {"formula": "Mg2Rh5B3", "space_group": "P4/mbm", "share_of_atoms": 0.1, "formation_energy_eV_per_atom": -0.557, "structure_is_by_analogy": true}], "energy_above_that_mixture_meV_per_atom": 4}, "structure": {"cell": {"a": 9.364, "c": 2.897}, "sites": [["Mg", "4g", 0.1765, 0.6765, 0], ["V", "2a", 0, 0, 0], ["Rh", "2c", 0, 0.5, 0.5], ["Rh", "8j", 0.071, 0.2149, 0.5], ["B", "4g", 0.3761, 0.8761, 0]], "relaxed_in": "r²SCAN", "before_relaxation": {"source": "a calculated one from the Materials Cloud three-dimensional crystals database, as copied in the data set Massive Atomic Diversity", "space_group": "P4/mbm", "cell": {"a": 9.312, "c": 2.883}, "sites": [["Mg", "4g", 0.1761, 0.6761, 0], ["V", "2a", 0, 0, 0], ["Rh", "2c", 0, 0.5, 0.5], ["Rh", "8j", 0.071, 0.2138, 0.5], ["B", "4g", 0.3761, 0.8761, 0]]}}, "notes_on_the_results": {"notes": ["The formation energy is relative to hcp Mg, bcc V, fcc Rh and α-rhombohedral B.", "The VRh₃ in the mixture lies 9 meV per atom below a measured form, which is in space group Pm-3m (COD 1523066).", "The magnetic order is undecided, since the lowest states are too close to rank with confidence.", "Its electrons could fill whole bands, but these overlap the next by at least 0.85 eV."]}, "run_times": {"relaxation_and_ground_state": ["r²SCAN single point, 2 runs (20 atoms): 12 s (162 k-points, light settings) and 20 s (32 k-points, spin-polarised) on 4 vCPUs (AMD EPYC).", "r²SCAN single point, 9 runs (spin-polarised): from 11 s (20 atoms, 162 k-points, light settings) to 93 s (40 atoms, 176 k-points) on 16 vCPUs (AMD EPYC), summing to 3.9 min.", "r²SCAN relaxation (20 atoms, 144 k-points, spin-polarised, 4 steps): 17 s on 16 vCPUs (AMD EPYC).", "r²SCAN single point, 4 runs (spin-polarised, light settings): from 59 s (40 atoms, 90 k-points) to 3.3 min (40 atoms, 162 k-points) on 16 vCPUs (AMD EPYC), summing to 7.5 min.", "r²SCAN single point with band energies (40 atoms, 176 k-points, bands at 107 k-points, spin-polarised): 2.7 min on 16 vCPUs (AMD EPYC).", "Together these used 3.8 vCPU-hours."]}}